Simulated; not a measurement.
{"formula": "Ca2MgGe2", "space_group": "P4/mbm", "property": "Bader charges", "method": {"name": "r²SCAN, with Bader's analysis of the density", "program": "our DFT code", "known_error": "In our tests on over 100 crystals, our DFT code's and VASP's mean charges of an element differed by 0.01 e in the median, and by about 0.3 e at most, in perchlorates, where our DFT code's match a calculation with all the electrons."}, "notes": ["A Bader charge is not an oxidation state: in a salt it's usually smaller, and in an alloy it also counts how the atoms share the space.", "Our own script averages the atoms' charges, and gives any maximum of the density on a bond between two like atoms of a non-metal or metalloid to those atoms.", "Electrons between the atoms, as in an electride, count as an atom's unless the density has a maximum there."], "caution": "The crystal's structure or ground state is in some doubt; see the notes after the results.", "structure": {"cell": {"a": 7.281, "c": 4.535}, "sites": [["Ca", "4g", 0.1718, 0.6718, 0], ["Mg", "2b", 0, 0, 0.5], ["Ge", "4h", 0.3762, 0.8762, 0.5]], "relaxed_in": "r²SCAN", "starting_structure": "a calculated one from the Alexandria database"}, "values": {"mean_charges_e": {"Ca": 1.34, "Mg": 1.15, "Ge": -1.91}, "mean_basin_volumes_Å3": {"Ca": 15.0, "Mg": 13.4, "Ge": 38.4}}, "ground_state": {"method": "r²SCAN", "program": "our DFT code", "energy_above_hull_meV_per_atom": 88, "magnetic_order": "ferromagnetic"}, "notes_on_the_results": {"notes": ["The remaining notes are on the crystal's structure and ground state.", "DFT often gives a metal weak moments that the real one lacks, so this one's may not be real."]}, "run_times": {"this_property": ["Our DFT code, r²SCAN single point with Bader charges (10 atoms, 350 k-points, spin-polarised): 17 s on 16 vCPUs (AMD EPYC)."]}}